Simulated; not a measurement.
{"formula": "Am", "space_group": "P6_3/mmc", "property": "magnetic ground state among collinear orders", "method": {"name": "r²SCAN", "program": "dft", "known_error": "On compounds of Ce, Yb and the actinides in our tests, it told rightly whether a magnet has a net moment or is an antiferromagnet in 29 of 41, and gave moments to 30 of 43 that have no magnetic order."}, "notes": ["The moments are spins alone, and a site's is that within a sphere whose radius is about 0.4 of its atom's shortest bond.", "A label such as Am1 counts that element's sites, in the structure's order.", "The values with spin–orbit coupling rest on a further run, with no atom moved and the spins started along c. All the others leave it out.", "A partly filled 5f shell has several states in r²SCAN, and a calculation can end in one that is up to 0.1 eV per atom above the lowest, with another gap and another ranking of the magnetic orders. In our tests, r²SCAN's volumes for metals with moments on americium ran from 4 to 15% too large. In our tests against measurement, r²SCAN bound trivalent americium too weakly, by about 0.8 eV for each Am atom, and tetravalent by 0.4. So it can make americium divalent where it really isn't.", "The moments on americium are the spins alone, without the orbital moment. In trivalent americium, the usual kind, the orbital moment cancels the spin, so americium may really have no moment.", "DFT can miss strong correlation in the 5f bands of americium, so the real states at the Fermi level may be quite different.", "r²SCAN can give a metal moments that are too large, or that the real one lacks, and can choose the wrong order."], "caution": "Some of these results are doubtful; see the notes after them.", "structure": {"cell": {"a": 3.639, "c": 11.775}, "sites": [["Am", "2a", 0, 0, 0], ["Am", "2c", "1/3", "2/3", 0.25]], "relaxed_in": "r²SCAN", "starting_structure": "a measured one from the Crystallography Open Database"}, "values": {"magnetic_order": "antiferromagnetic", "kind_of_order_is_decided_in_this_method": true, "net_moment_μB_per_formula_unit": 0.0, "site_moments_μB": {"Am1": [7.02, -7.02], "Am2": [6.99, -6.99]}, "with_spin_orbit": {"sizes_of_spin_moments_μB": {"Am": 6.75}}, "without_it_on_the_same_k_points": {"sizes_of_spin_moments_μB": {"Am": 7.0}}, "list_of_orders": [{"order": "the ground state's order (spins opposed in half of the Am1–Am2 pairs at 3.64 Å and none of the Am1–Am1 pairs at 3.64 Å)", "energy_meV_per_magnetic_atom": -23}, {"order": "parallel spins", "energy_meV_per_magnetic_atom": 0}, {"order": "spins opposed in 1/3 of the Am1–Am2 pairs at 3.64 Å and 2/3 of the Am1–Am1 pairs at 3.64 Å", "energy_meV_per_magnetic_atom": 45}, {"order": "spins opposed in all of the Am1–Am2 pairs at 3.64 Å and none of the Am1–Am1 pairs at 3.64 Å", "energy_meV_per_magnetic_atom": 56}]}, "measured": ["Measurements find no magnetic order (quoted by Bi et al., arXiv:1012.3782, 2010)."], "ground_state": {"method": "r²SCAN", "program": "dft", "energy_above_hull_meV_per_atom": 0}, "notes_on_the_results": {"notes": ["By their coarse meshes of k-points, the list's energies can be several meV off.", "Its volume ends 15% larger than in the measured structure from which it began, which is beyond the usual error.", "Spins are opposed in half of the Am1–Am2 pairs at 3.62 Å and in none of the Am1–Am1 pairs at 3.64 Å. The spins form (001) layers 2.9 Å apart, two up and two down.", "This is the lowest state found from six collinear starts. The list's distances and energies, per Am, are from rougher runs with fewer k-points, on the structure relaxed from parallel spins. With the two compared states relaxed and with the full k-points, this state lies 22 meV per Am below parallel spins. The list leaves out further states, from +56 up.", "By our own fit to the orders' energies, the couplings compete. So a non-collinear order, which this search leaves out, is likely to be lower.", "In its magnetic order, a distortion shifts atoms by up to 0.03 Å, which is averaged out in the structure that is given.", "Spin–orbit coupling takes the ground state's density of states at the Fermi level from 1.02 to 1.58 per eV per atom. So large a change may come from a sharp peak, and is then unreliable."]}}